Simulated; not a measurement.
{"formula": "Sc2CrVO6", "space_group": "R3", "property": "lattice thermal conductivity", "of": {"temperature_K": 300}, "method": {"name": "the phonons' Boltzmann equation with three-phonon, four-phonon and isotope scattering but none by spins, and wave-like tunnelling between branches, on forces from r²SCAN+U", "program": "The DFT code, phono3py 4.13 and FourPhonon 1.3, with our own scripts for the force constants", "known_error": "In our test of r²SCAN near 300 K on 44 crystals that are bonded in three dimensions, it lay typically 13% above single crystals' measured values and 50% above polycrystals', and one in ten was off by a factor of 2. None of those was a metal or a magnet, or held hydrogen."}, "notes": ["The conductivity is a mean over directions, for the perfect lattice as it is at 0 K, whether or not that survives to this temperature.", "The force constants were fitted to the forces in 70 randomly displaced supercells, with Born charges found by perturbation theory with PBEsol+U, on the crystal as relaxed in that, with a U of 2.8 eV on Cr and 2.4 eV on V.", "The forces are those of the antiferromagnetic state that was calculated, at 0 K. Heat that the spins carry is left out, and so is their scattering of phonons. That scattering would lower the lattice's part, above all where the spins are disordered. In our test at 300 K, MnF₂, MnO and MnTe, and NiO and Fe₂O₃ with a U, came out at 0.7 to 1.4 times their measured conductivities, but Cr₂O₃ at 3.4 times.", "The strongest bonds set the cubic forces' share, which says little of a loosely held atom.", "The carriers' medians are weighted by the heat that each mode carries, and that of the free path needn't be the product of the other two. These medians follow whichever modes still carry the heat, so more scattering can raise them.", "Branches are counted from the lowest at each wavevector.", "The phonons' mesh has 1,089 wavevectors, and a listed mode's share of the heat is that of all its equivalent wavevectors together. The modes nearest Γ also stand for the longer waves that the mesh misses, so their shares, and those of the lowest frequencies, depend on the mesh.", "Tunnelling between branches is in the conductivity, and is left out of the shares of the heat and of the medians.", "The crystal is taken as perfectly ordered, and any mixing of its elements on one kind of site, as in a solid solution, would usually lower the conductivity, and greatly if their masses differ widely.", "An element's sites are numbered in the order in which the structure lists them.", "The heat capacity and the diffusivity too are the vibrations' alone.", "Wavevectors q are in the reciprocal axes of the conventional cell.", "The remaining notes are on the crystal's structure and ground state.", "In our tests on oxides, the gap in r²SCAN with a U missed measured ones by 0.5 eV on average, and was about as often too wide as too narrow.", "r²SCAN+U can choose the wrong magnetic order, or give one to a crystal that really has none."], "structure": {"cell": {"a": 5.179, "c": 13.837}, "sites": [["Sc", "3a", 0, 0, 0], ["Sc", "3a", 0, 0, 0.4996], ["Cr", "3a", 0, 0, 0.7069], ["V", "3a", 0, 0, 0.2096], ["O", "9b", 0.0454, 0.6912, 0.7779], ["O", "9b", 0.0473, 0.3572, 0.2791]], "relaxed_in": "r²SCAN+U (U = 1 eV on Cr and 1 eV on V)", "starting_structure": "a calculated one from the Alexandria database"}, "values": {"conductivity_W_per_m_K": 14, "conductivity_by_axis_W_per_m_K": {"a": 15, "b": 15, "c": 13}, "isotopically_pure_conductivity_W_per_m_K": 14, "conductivity_in_100_nm_grains_W_per_m_K": 9.2, "conductivity_by_axis_within_one_100_nm_grain_W_per_m_K": {"a": 9.5, "b": 9.5, "c": 8.5}, "frequency_below_which_heat_is_carried_in_100_nm_grains_cm-1": {"50%": 129, "90%": 283}, "percent_of_heat_by_the_lowest_three_branches_in_100_nm_grains": 71, "lattice_thermal_diffusivity_mm2_per_s": 4.9, "isochoric_heat_capacity_MJ_per_m3_K": 2.9, "heat_carriers": {"median_free_path_nm": 40, "median_speed_km_per_s": 4.1, "median_lifetime_ps": 8.0, "percent_of_heat_capacity_that_carries_half_the_heat": 1.2}, "frequency_below_which_heat_is_carried_cm-1": {"50%": 101, "90%": 254}, "percent_of_heat_by_frequency_cm-1": {"0 to 50": 14, "50 to 100": 33, "100 to 150": 25, "150 to 200": 12, "200 to 250": 5, "250 to 300": 5, "300 to 350": 2, "over 350": 3}, "percent_of_heat_by_branch": {"1": 21, "2": 31, "3": 28, "4": 4, "5": 2, "6": 3, "7 to 30": 11}, "modes_that_carry_the_most_heat": [{"branch": 3, "at": "q = (1/11, 0, 0)", "equivalent_wavevectors": 6, "frequency_cm-1": 59, "speed_km_per_s": 8.6, "lifetime_ps": 40, "percent_of_heat": 7.4}, {"branch": 2, "at": "q = (1/11, 0, 0)", "equivalent_wavevectors": 6, "frequency_cm-1": 30, "speed_km_per_s": 4.4, "lifetime_ps": 80, "percent_of_heat": 3.8}, {"branch": 3, "at": "q = (0, 0, 1/3)", "equivalent_wavevectors": 2, "frequency_cm-1": 62, "speed_km_per_s": 7.6, "lifetime_ps": 46, "percent_of_heat": 3.0}, {"branch": 2, "at": "q = (1/11, 0, 1/3)", "equivalent_wavevectors": 6, "frequency_cm-1": 45, "speed_km_per_s": 4.2, "lifetime_ps": 64, "percent_of_heat": 2.9}, {"branch": 2, "at": "q = (0, 1/11, 1/3)", "equivalent_wavevectors": 6, "frequency_cm-1": 45, "speed_km_per_s": 4.2, "lifetime_ps": 46, "percent_of_heat": 2.1}, {"branch": 3, "at": "q = (1/11, 0, 1/3)", "equivalent_wavevectors": 6, "frequency_cm-1": 84, "speed_km_per_s": 7.8, "lifetime_ps": 14, "percent_of_heat": 2.1}, {"branch": 1, "at": "q = (0, 1/11, 1/3)", "equivalent_wavevectors": 6, "frequency_cm-1": 44, "speed_km_per_s": 4.2, "lifetime_ps": 44, "percent_of_heat": 2.0}, {"branch": 3, "at": "q = (1/11, 1/11, 0)", "equivalent_wavevectors": 6, "frequency_cm-1": 101, "speed_km_per_s": 8.4, "lifetime_ps": 13, "percent_of_heat": 1.8}], "heat_capacity_weighted_anharmonic_linewidth_percent_of_frequency": 1.3, "cubic_forces_at_classical_thermal_displacements_percent_of_harmonic": 15, "four_phonon_percent_of_heat_carrying_phonons_scattering": 3, "tunnelling_percent_of_conductivity": 3}, "ground_state": {"method": "r²SCAN+U", "program": "dft", "energy_above_hull_meV_per_atom": 36, "magnetic_order": "antiferromagnetic"}, "notes_on_the_results": {"notes": ["The conductivity would be 3% higher without four-phonon scattering, and unchanged in the relaxation-time approximation.", "Our own correction for the longest sound waves, which phono3py's mesh samples poorly, gives 12% of the conductivity.", "The grains' walls are taken to scatter every phonon. The conductivity in grains includes 0.39 W/(m K) of tunnelling, which was calculated again with the walls' scattering added to the modes' widths. The values by axis within one grain include tunnelling.", "By the fitted force constants, the lowest optical mode at Γ is 220 cm⁻¹, moving the atoms mostly along c, with 59% of its kinetic energy on Sc (32% on Sc2 and 27% on Sc1), 25% on V and 14% on Cr; and the lowest mode of the waves that double the cell, at q = (0, 0, 3/2), is 138 cm⁻¹, moving the atoms mostly perpendicular to c, with 39% of its kinetic energy on Sc (31% on Sc1), 30% on O (18% on O2 and 12% on O1) and 30% on Cr. A mode can be low because its atoms are heavy, so these shares needn't show which atom is held most loosely.", "A separate calculation of its harmonic spectrum, by frozen waves, found no imaginary mode at its own wavevectors."]}, "run_times": {"this_property": ["Drawing of randomly displaced supercells: 2 s on 4 vCPUs (AMD EPYC).", "r²SCAN+U single point, 74 runs (spin-polarised): from 31 s (60 atoms, 2×2×2 k-mesh) to 6.9 min (100 atoms, 8 k-points) on 16 vCPUs, summing to 2.0 h.", "PBEsol+U single point, 4 runs (20 atoms, spin-polarised): from 9 s (32 k-points, light settings) to 18 s (49 k-points) on 4 vCPUs (AMD EPYC), summing to 50 s.", "PBEsol+U single point (20 atoms, 196 k-points, spin-polarised): 9 s on 16 vCPUs (AMD EPYC).", "PBEsol+U search for the lowest filling of the orbitals, 2 runs (20 atoms, 16 k-points, spin-polarised, light settings): 6 to 46 s each on 4 vCPUs (AMD EPYC).", "PBEsol+U relaxation (20 atoms, 49 k-points, spin-polarised, 6 steps): 12 s on 16 vCPUs (AMD EPYC).", "PBEsol+U single point with band energies, 2 runs (20 atoms, 196 k-points, spin-polarised): 10 s (bands at 31 k-points) and 18 s (bands at 47 k-points) on 16 vCPUs (AMD EPYC).", "PBEsol+U DFPT permittivity and Born charges with their ground state (20 atoms, 81 k-points, further k-points of its own for the field's response, spin-polarised): 30 s on 16 vCPUs (AMD EPYC).", "phono3py and FourPhonon, phonon Boltzmann transport with three-phonon scattering and randomly sampled four-phonon processes, after a fit of force constants to given forces (10 atoms, 1,089 three-phonon q-points): 4.6 min on 16 vCPUs (AMD EPYC).", "Together these used 33 vCPU-hours."]}}